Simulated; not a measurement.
{"formula": "C20H16Cd2N10O16", "space_group": "P-1", "property": "relaxed structure and formation energy", "method": {"name": "r²SCAN+rVV10", "program": "dft", "known_error": "On molecular and organic crystals with hydrogen in our tests, none with a Hubbard U, it put 14 formation energies 0.1 eV per atom below their measured enthalpies, and made volumes 5% too small, on average. Its competing phases and elements may have used any of our builds. Put on one zero, their energies agreed within 0.13 meV per atom in nine of ten, but about one magnetic run in fifty ended in another state."}, "notes": ["The hull is built from a list of measured and predicted phases of these elements, in the same method. Most of those were relaxed by a learned potential and then loosely by DFT, which in a few left the potential's cell as it was.", "The formation energy leaves out zero-point energy, which matters with so much hydrogen.", "An organic compound can lie far above the hull and still keep, since its bonds change only over high barriers.", "The groups are judged by their atoms' distances, and leave out bonds to metals.", "A label such as C1 counts that element's sites, in the structure's order.", "The formation energy is relative to hcp Cd, graphite, O₂ molecules, N₂ molecules and H₂ molecules.", "Our list of phases has no other structure of this formula, so none was compared.", "The gap in r²SCAN+rVV10 is typically 20 to 30% too narrow, by our tests."], "values": {"formation_energy_eV_per_atom": -0.355, "energy_above_hull_meV_per_atom": 388, "cohesive_energy_eV_per_atom": 4.85, "band_gap_eV": 2.28, "gap_is_direct": true, "least_direct_gap_eV": 2.28, "density_g_per_cm3": 2.34, "volume_Å3_per_atom": 9.71, "magnetic_order": "none", "covalent_groups_of_non_metals_per_formula_unit": {"C6H8N6": 1, "C7H2N2O7": 2, "H2O": 2}, "dimensions_of_bonding": 2, "is_polar": false, "nearest_neighbours_Å": {"O–H": 0.97, "C–H": 1.08, "O–N": 1.23, "C–O": 1.25, "C–N": 1.32, "C–C": 1.38, "Cd–O": 2.28}, "neighbours": {"Cd": "5 O at 2.28 to 2.35 Å and 1 N at 2.29 Å [CdO₅N octahedron, angles 75 to 109°]", "C1 and C9": "1 H at 1.08 Å and 2 N at 1.32 to 1.36 Å (N–C–N 109 to 113°)", "C2": "1 O at 1.27 Å and 2 C at 1.45 Å", "C3 and C6": "2 C at 1.38 to 1.45 Å and 1 N at 1.44 Å", "C4 and C7": "1 H at 1.08 Å and 2 C at 1.38 to 1.39 Å (C–C–C 119 to 121°)", "C5": "3 C (1 at 1.38, 1 at 1.45 and 1 at 1.49 Å)", "C8": "2 O at 1.25 and 1.28 Å (122° apart) and 1 C at 1.49 Å", "C10": "2 H at 1.09 Å (111° apart), 1 N at 1.44 Å and 1 C at 1.52 Å (N–C–C 110°)", "O1 and O7": "1 C at 1.25 to 1.27 Å and 1 Cd at 2.28 to 2.33 Å (C–O–Cd 114 to 130°)", "O2, O4, O5 and O8": "1 N at 1.23 to 1.24 Å", "O3": "1 C at 1.28 Å and 2 Cd at 2.29 and 2.35 Å", "O6": "2 H at 0.97 and 0.98 Å (108° apart) and 1 Cd at 2.28 Å", "N1": "1 C at 1.32 Å and 1 N at 1.35 Å (C–N–N 103°)", "N2 and N5": "2 O at 1.23 to 1.24 Å (122 to 123° apart) and 1 C at 1.44 Å", "N3": "2 C at 1.33 and 1.36 Å (104° apart) and 1 Cd at 2.29 Å", "N4": "2 C at 1.33 and 1.44 Å and 1 N at 1.35 Å", "H1, H2, H3, H4, H6 and H8": "1 C at 1.08 to 1.09 Å", "H5": "1 O at 0.98 Å, facing 1 O at 1.72 Å (O–H···O 161°)", "H7": "1 O at 0.97 Å, facing 1 O at 1.94 Å (O–H···O 163°)"}, "shortest_distances_of_other_pairs_Å": {"Cd–Cd": 3.58}, "lowest_mixture_of_other_formulas": [{"formula": "NH4HCO3", "space_group": "Pccn", "share_of_atoms": 0.469, "formation_energy_eV_per_atom": -0.965, "structure_is_from": "the Materials Project"}, {"formula": "C", "share_of_atoms": 0.219}, {"formula": "CdCO3", "space_group": "R-3c", "share_of_atoms": 0.156, "formation_energy_eV_per_atom": -1.547, "structure_is_from": "the Materials Project"}, {"formula": "N2", "space_group": "P4_2/mnm", "share_of_atoms": 0.094, "formation_energy_eV_per_atom": -0.047, "structure_is_from": "the Materials Project"}, {"formula": "C3H3O3N3", "space_group": "C2/c", "share_of_atoms": 0.062, "formation_energy_eV_per_atom": -0.711, "structure_is_from": "the Materials Project"}], "energy_above_that_mixture_meV_per_atom": 388}, "structure": {"cell": {"a": 4.744, "b": 10.166, "c": 13.267, "alpha": 101.53, "beta": 95.38, "gamma": 94.33}, "sites": [["Cd", "2i", 0.2123, 0.1434, 0.0784], ["C", "2i", 0.0176, 0.6244, 0.7353], ["C", "2i", 0.0073, 0.7927, 0.1486], ["C", "2i", 0.0431, 0.1703, 0.6353], ["C", "2i", 0.1403, 0.7414, 0.3213], ["C", "2i", 0.1744, 0.1128, 0.7998], ["C", "2i", 0.1542, 0.7178, 0.2159], ["C", "2i", 0.2041, 0.0996, 0.6959], ["C", "2i", 0.3282, 0.0199, 0.8541], ["C", "2i", 0.3342, 0.2805, 0.3165], ["C", "2i", 0.4383, 0.427, 0.4932], ["O", "2i", 0.0398, 0.7777, 0.0535], ["O", "2i", 0.1006, 0.7975, 0.5278], ["O", "2i", 0.2285, 0.9827, 0.9315], ["O", "2i", 0.2751, 0.5525, 0.0851], ["O", "2i", 0.271, 0.0947, 0.493], ["O", "2i", 0.4456, 0.693, 0.9362], ["O", "2i", 0.4513, 0.0227, 0.1802], ["O", "2i", 0.4945, 0.4214, 0.7624], ["N", "2i", 0.0595, 0.4435, 0.36], ["N", "2i", 0.0724, 0.1545, 0.5268], ["N", "2i", 0.1455, 0.2735, 0.2344], ["N", "2i", 0.2852, 0.3818, 0.3912], ["N", "2i", 0.324, 0.6114, 0.177], ["H", "2i", 0.1927, 0.6011, 0.7846], ["H", "2i", 0.2619, 0.6854, 0.3676], ["H", "2i", 0.2926, 0.4188, 0.5512], ["H", "2i", 0.3468, 0.0306, 0.6604], ["H", "2i", 0.3079, 0.7098, 0.9873], ["H", "2i", 0.3925, 0.6388, 0.5017], ["H", "2i", 0.4803, 0.3928, 0.0596], ["H", "2i", 0.499, 0.2146, 0.3241]], "relaxed_in": "r²SCAN+rVV10", "before_relaxation": {"source": "a measured one from the Crystallography Open Database", "space_group": "P-1", "cell": {"a": 4.828, "b": 10.517, "c": 13.462, "alpha": 103.09, "beta": 98.07, "gamma": 92.03}, "sites": [["Cd", "2i", 0.2086, 0.1422, 0.0766], ["C", "2i", 0.0092, 0.6231, 0.7419], ["C", "2i", 0.0211, 0.8017, 0.1475], ["C", "2i", 0.0436, 0.1694, 0.6419], ["C", "2i", 0.1336, 0.7411, 0.3158], ["C", "2i", 0.1571, 0.1046, 0.8019], ["C", "2i", 0.1567, 0.7244, 0.213], ["C", "2i", 0.192, 0.0948, 0.7001], ["C", "2i", 0.3101, 0.0114, 0.8553], ["C", "2i", 0.3371, 0.2857, 0.3152], ["C", "2i", 0.4336, 0.4317, 0.4934], ["O", "2i", 0.0596, 0.7884, 0.0539], ["O", "2i", 0.0821, 0.7888, 0.5191], ["O", "2i", 0.2171, 0.9796, 0.9316], ["O", "2i", 0.2676, 0.5585, 0.0815], ["O", "2i", 0.2725, 0.0965, 0.5029], ["O", "2i", 0.4697, 0.7036, 0.9444], ["O", "2i", 0.478, 0.0346, 0.1779], ["O", "2i", 0.4925, 0.4149, 0.7673], ["N", "2i", 0.0602, 0.4452, 0.3535], ["N", "2i", 0.0806, 0.1581, 0.535], ["N", "2i", 0.1552, 0.2772, 0.2304], ["N", "2i", 0.2855, 0.3847, 0.3885], ["N", "2i", 0.3234, 0.617, 0.1727], ["H", "2i", 0.1588, 0.6045, 0.7867], ["H", "2i", 0.2361, 0.6927, 0.356], ["H", "2i", 0.3034, 0.4328, 0.5422], ["H", "2i", 0.3166, 0.0376, 0.6708], ["H", "2i", 0.358, 0.728, 0.9855], ["H", "2i", 0.4223, 0.6267, 0.4929], ["H", "2i", 0.46, 0.367, 0.05], ["H", "2i", 0.4805, 0.2301, 0.3221]]}}, "measured": ["Measured at an unlisted temperature: a = 4.828 Å, b = 10.517 Å, c = 13.462 Å, α = 103.09°, β = 98.07° and γ = 92.03° (Yang et al., CrystEngComm, 2013; COD 7210051). The relaxed volume is 5.5% smaller. In the measured cell, the relaxed fractional coordinates put every atom but H within 0.19 Å of its measured place, and every H within 0.31 Å. A measured place of H is often rough, above all where it was found with X-rays, which hardly see H and put it too near the atom that it is bonded to."], "notes_on_the_results": {"notes": ["DFT reaches this structure both by itself and after a learned potential has taken the relaxation's first steps. No distortion of lower symmetry was looked for, except any that an order of spins or orbitals brings, so the crystal may be unstable against one.", "Its volume ends 6% smaller than in the measured structure from which it began. The calculation leaves out thermal and zero-point expansion.", "Through its 5 O, Cd shares an edge with 1 Cd. That count leaves out C and N.", "The strongest bonds, judged by their lengths, form layers, and the shortest contact between those is O–H at 1.94 Å. Between atoms other than H it is O–N at 2.86 Å.", "No moments survive from a start with parallel spins.", "The band gap is direct, at the zone-boundary point k = (0, 0.5, 0). The conduction bands are as low at the zone-boundary point k = (0, 0, 0.5), to within 0.01 eV. Here k is in the reciprocal axes of the conventional cell."]}, "run_times": {"relaxation_and_ground_state": ["The learned potential PET-MAD, first guess at the structure, which DFT may not use (64 atoms): 76 s on 4 vCPUs (AMD EPYC).", "r²SCAN+rVV10 single point, 2 runs (64 atoms, 16 k-points, spin-polarised): 15 to 16 s each on 16 vCPUs (AMD EPYC).", "r²SCAN+rVV10 relaxation, 4 runs (64 atoms): from 14 s (16 k-points, 2 steps) to 42 s (16 k-points, 15 steps) on 16 vCPUs (AMD EPYC), summing to 1.8 min.", "r²SCAN+rVV10 single point with band energies, 2 runs (64 atoms, 16 k-points): 20 s (bands at 37 k-points) and 29 s (bands at 75 k-points) on 16 vCPUs (AMD EPYC).", "Together these used 55 vCPU-minutes."]}}